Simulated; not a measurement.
{"material": "amorphous SiO₂/largely crystalline HfO₂ with an oxide layer of 75% Al and 25% Sr", "family": "dipole layers between amorphous silica and largely crystalline hafnia", "design": {"dopant": "Al", "codopant": "Sr", "share": 25}, "added_cations_1e14_per_cm2": {"Al": 5.44, "Sr": 1.81}, "method": "Learned potentials made this structure. NEP89 quenched the two films, and PET-MAD relaxed them, and then, with every mass set to 25 u, melted the middle of the stack at 5000 K, held it at 3200 K for 4.5 ps, cooled it to 1400 K in 9 ps and then to 100 K, and relaxed it. r²SCAN at 500 eV (PAW, Γ point, dipole correction) then relaxed it for up to 12 steps, towards 0.12 eV/Å. Atoms tagged 0 stayed where the potentials put them, and those tagged 2 moved as one body. The undoped stacks' and crystalline oxides' values were calculated beforehand in the DFT code, with the same PAW files. A threshold shift is the vacuum step of a blank, which is the same stack with a layer of HfO₂, less this stack's.", "check_against_measurements": "This method missed its check: for six elements, differences between mean shifts were 0.32 V off, where 0.25 was allowed and predicting no change gives 0.44. That supports a large change's direction, and not its size. The other quantities are unchecked. Measured with Al alone, in other stacks: +40 mV for each 10¹⁴/cm² (Suarez-Segovia et al., IEEE Electron Device Letters), and +0.12 V for 0.56 nm of its oxide (Zheng et al., IEEE Transactions on Electron Devices, 2022). Measured with Sr alone, in other stacks: the most negative of five caps of unknown dose (Kirsch et al., Applied Physics Letters, 2008), whose shifts were 0.25 to 0.6 V in size (Sivasubramani et al., VLSI Symposium 2007).", "limits": "There is no silicon channel, gate metal or fixed charge, and the layer was put at the interface by hand. The potentials have no explicit long-range electrostatics. PET-MAD's energies favour large dipoles more than r²SCAN's do, so it probably exaggerates differences between layers. The slab's free faces can set its gap. The melt's height is fixed by an assumed volume for each oxide, which the added thickness mostly repeats.", "note": "This is one small glass. Its step scatters from glass to glass by 0.6 to 1.2 V, depending on the layer, so only the mean of many is a prediction. A state's shares are as the DFT code divides it among the atoms, and another division would give other shares.", "zero_of_the_shifts": "The blank only adds HfO₂ to HfO₂, which should shift nothing, yet its vacuum step lies 0.26 ± 0.05 V from that of the stack with no layer, for an unknown cause. So the zero of these shifts is unsure by about that much, and those from the blank were mostly more negative than the measured ones. This layer's mean shift is negative from the blank and positive from the stack with no layer, so the calculation doesn't show which way it moves a threshold.", "threshold_shift_of_all_cells_V": {"mean": -0.218, "standard_error": 0.081, "cells": 128, "mean_from_the_stack_with_no_layer": 0.046}, "r2SCAN": {"vacuum_step_hafnia_less_silica_eV": -3.079, "slab_gap_eV": 3.087, "highest_filled_state_shares": {"O": 0.96, "Si": 0.03, "Hf": 0.0, "Al": 0.01, "Sr": 0.0}, "lowest_empty_state_shares": {"O": 0.41, "Si": 0.0, "Hf": 0.59, "Al": 0.0, "Sr": 0.0}, "threshold_shift_V": 1.302, "largest_force_left_eV_per_angstrom": 0.12, "dopants": {"Al": {"effective_coordination_number": 3.9, "oxygen_bond_angstrom": 1.766, "share_of_its_oxygens_on_Si": 0.52, "share_of_its_oxygens_on_Hf": 0.57}, "Sr": {"effective_coordination_number": 6.99, "oxygen_bond_angstrom": 2.63, "share_of_its_oxygens_on_Si": 0.29, "share_of_its_oxygens_on_Hf": 0.86}}, "Si_O_Si_bridges": 41, "oxygens_on_one_Si": 14, "O_O_bonds": 0}, "structure_from_the_learned_potentials": {"cell_angstrom": [10.5, 10.5, 29.0], "elements": "O O Si O Si Si Si O O O O Si O O O O O O O Si O Si O Si O Si Si O O Si O Si O O O O O Si O O Si O Si Si O O Si O O O O Si Si O O O Si O Si O O O O O O O O Si O Si Si O O O O O Hf O O Hf Hf Hf O O Hf O O O O O Hf O O Hf Hf Hf Hf O O O O O Hf O Hf O O O Hf O O O O O O O Hf Hf Hf Hf Hf O Hf Hf O O O O O O Hf O O Hf O O O Hf O O Hf O O O Al O Al O O Al O O O Sr Sr O Al O Al O O Al O", "tags": "1010111001001001011010101001001001000011101110100000010011100111011000101121211111112112222112121211112112212112222211111121211111112111122111111111111111111111111", "positions_angstrom": [[3.349, 1.395, 10.016], [4.858, 1.587, 7.613], [5.1, 7.002, 9.463], [4.294, 5.002, 6.692], [0.269, 5.073, 11.62], [2.928, 1.407, 11.6], [4.3, 9.348, 12.81], [9.667, 4.363, 6.096], [8.791, 8.791, 8.239], [0.444, 3.975, 12.758], [9.619, 6.216, 7.759], [8.195, 3.984, 6.717], [4.384, 6.266, 10.647], [8.882, 0.385, 5.145], [7.023, 5.058, 6.361], [10.118, 4.367, 10.29], [2.601, 3.229, 5.88], [1.413, 1.136, 12.008], [7.678, 4.975, 10.654], [2.325, 1.642, 5.981], [0.387, 10.372, 14.432], [7.65, 1.052, 5.99], [3.333, 8.166, 12.345], [9.894, 7.629, 8.496], [4.88, 3.445, 14.226], [5.708, 5.776, 6.948], [1.197, 8.036, 6.22], [1.866, 8.336, 14.696], [0.794, 8.129, 7.817], [0.125, 5.529, 6.666], [6.094, 8.221, 9.948], [8.999, 10.402, 8.245], [2.305, 1.253, 7.584], [9.718, 5.119, 15.117], [0.942, 1.291, 5.238], [7.701, 0.554, 7.542], [5.988, 5.991, 8.536], [3.509, 1.893, 8.491], [8.155, 2.486, 10.556], [0.268, 8.588, 12.437], [6.93, 4.779, 12.069], [0.524, 9.231, 5.367], [6.799, 9.005, 11.181], [4.296, 3.993, 12.72], [9.648, 6.228, 12.29], [8.339, 3.732, 8.314], [0.468, 8.764, 14.045], [3.242, 3.494, 8.5], [4.696, 9.592, 7.057], [5.389, 7.23, 6.287], [7.774, 2.646, 5.938], [4.857, 0.524, 6.355], [4.173, 8.086, 6.964], [5.828, 8.95, 12.456], [3.883, 7.493, 8.458], [3.593, 0.827, 5.372], [8.608, 3.882, 9.9], [3.259, 2.873, 12.257], [9.694, 7.732, 11.579], [1.544, 5.079, 7.326], [6.196, 0.616, 5.457], [9.148, 0.896, 12.39], [6.798, 6.218, 12.809], [10.127, 7.488, 10.066], [0.556, 6.672, 5.599], [9.369, 0.363, 9.739], [1.559, 5.946, 11.311], [10.387, 0.167, 5.725], [2.803, 8.039, 6.104], [2.924, 4.26, 7.095], [8.455, 0.956, 10.958], [10.269, 0.291, 7.335], [4.944, 2.689, 20.467], [8.374, 0.909, 21.023], [6.024, 4.438, 22.032], [8.966, 10.266, 16.818], [1.749, 6.184, 23.008], [8.8, 7.571, 17.306], [3.539, 7.998, 19.153], [0.862, 5.952, 19.634], [4.804, 6.22, 18.291], [2.767, 9.931, 15.529], [3.686, 5.432, 13.07], [8.342, 7.899, 21.054], [9.434, 0.935, 22.786], [10.458, 0.684, 19.26], [6.942, 5.395, 15.414], [6.022, 0.937, 22.039], [8.22, 2.685, 23.133], [3.078, 7.936, 22.97], [6.912, 6.19, 21.413], [7.317, 2.584, 19.391], [4.362, 9.379, 14.448], [1.749, 9.681, 23.012], [3.992, 7.947, 21.18], [6.912, 2.686, 21.414], [2.43, 4.491, 17.164], [8.218, 6.18, 23.129], [0.69, 8.221, 19.336], [9.412, 6.246, 19.434], [1.37, 2.606, 17.511], [7.55, 9.564, 19.365], [9.436, 4.436, 22.773], [3.788, 5.925, 16.655], [8.291, 6.356, 14.252], [3.074, 0.933, 22.959], [10.497, 2.678, 22.07], [1.011, 5.718, 17.704], [6.912, 9.687, 21.417], [8.278, 4.519, 21.138], [5.049, 6.219, 20.474], [8.217, 9.681, 23.139], [10.496, 6.183, 22.073], [10.496, 9.681, 22.082], [6.021, 7.937, 22.04], [0.709, 4.431, 23.846], [4.002, 4.413, 21.083], [3.964, 0.984, 21.141], [5.831, 2.826, 17.795], [1.18, 2.242, 19.439], [0.0, 1.174, 16.424], [6.146, 4.778, 18.29], [9.434, 7.936, 22.782], [9.195, 8.155, 19.08], [3.076, 4.437, 22.958], [2.502, 6.26, 21.128], [3.767, 9.714, 17.299], [2.624, 9.612, 21.148], [7.317, 7.986, 15.028], [2.85, 0.896, 19.371], [5.454, 9.519, 18.34], [5.057, 9.747, 20.372], [0.709, 0.936, 23.855], [8.381, 0.992, 18.766], [5.988, 7.741, 17.808], [2.083, 3.984, 15.202], [0.553, 4.052, 19.875], [1.748, 2.682, 23.006], [0.708, 7.93, 23.854], [9.246, 2.284, 17.493], [2.14, 9.557, 18.795], [3.307, 4.735, 19.108], [2.772, 1.268, 14.955], [2.543, 2.686, 21.14], [6.66, 3.789, 14.759], [8.229, 8.371, 11.64], [3.467, 2.803, 15.177], [3.919, 0.303, 12.255], [6.857, 2.846, 16.187], [8.588, 8.698, 15.988], [9.734, 8.017, 14.766], [5.544, 4.012, 11.727], [6.277, 0.773, 17.914], [5.078, 6.975, 14.658], [8.702, 4.892, 17.411], [1.296, 10.152, 17.065], [0.393, 3.993, 14.483], [4.052, 3.041, 16.846], [3.117, 6.536, 11.774], [10.442, 2.267, 14.7], [7.612, 3.885, 13.276], [0.142, 1.216, 13.193], [7.083, 0.069, 10.854]]}, "structure_after_r2SCAN": {"cell_angstrom": [10.5, 10.5, 29.0], "elements": "O O Si O Si Si Si O O O O Si O O O O O O O Si O Si O Si O Si Si O O Si O Si O O O O O Si O O Si O Si Si O O Si O O O O Si Si O O O Si O Si O O O O O O O O Si O Si Si O O O O O Hf O O Hf Hf Hf O O Hf O O O O O Hf O O Hf Hf Hf Hf O O O O O Hf O Hf O O O Hf O O O O O O O Hf Hf Hf Hf Hf O Hf Hf O O O O O O Hf O O Hf O O O Hf O O Hf O O O Al O Al O O Al O O O Sr Sr O Al O Al O O Al O", "tags": "1010111001001001011010101001001001000011101110100000010011100111011000101121211111112112222112121211112112212112222211111121211111112111122111111111111111111111111", "positions_angstrom": [[3.299, 1.341, 10.012], [4.858, 1.587, 7.613], [5.039, 6.922, 9.47], [4.294, 5.002, 6.692], [0.17, 4.893, 11.64], [2.819, 1.189, 11.567], [4.223, 9.157, 12.839], [9.667, 4.363, 6.096], [8.791, 8.791, 8.239], [0.332, 3.774, 12.76], [9.619, 6.216, 7.759], [8.195, 3.984, 6.717], [4.29, 6.105, 10.589], [8.882, 0.385, 5.145], [7.023, 5.058, 6.361], [10.018, 4.22, 10.31], [2.601, 3.229, 5.88], [1.314, 0.863, 11.994], [7.536, 4.827, 10.653], [2.325, 1.642, 5.981], [0.253, 10.064, 14.458], [7.65, 1.052, 5.99], [3.306, 7.925, 12.397], [9.894, 7.629, 8.496], [4.714, 3.184, 14.21], [5.708, 5.776, 6.948], [1.197, 8.036, 6.22], [1.684, 7.989, 14.742], [0.794, 8.129, 7.817], [0.125, 5.529, 6.666], [5.994, 8.121, 10.034], [8.999, 10.402, 8.245], [2.305, 1.253, 7.584], [9.515, 4.808, 15.091], [0.942, 1.291, 5.238], [7.701, 0.554, 7.542], [5.988, 5.991, 8.536], [3.509, 1.893, 8.491], [8.039, 2.37, 10.557], [0.164, 8.357, 12.469], [6.751, 4.568, 12.029], [0.524, 9.231, 5.367], [6.73, 8.884, 11.241], [4.147, 3.749, 12.705], [9.523, 6.028, 12.278], [8.339, 3.732, 8.314], [0.303, 8.452, 14.074], [3.242, 3.494, 8.5], [4.696, 9.592, 7.057], [5.389, 7.23, 6.287], [7.774, 2.646, 5.938], [4.857, 0.524, 6.355], [4.173, 8.086, 6.964], [5.782, 8.868, 12.54], [3.883, 7.493, 8.458], [3.593, 0.827, 5.372], [8.51, 3.767, 9.904], [3.088, 2.626, 12.321], [9.586, 7.541, 11.577], [1.544, 5.079, 7.326], [6.196, 0.616, 5.457], [9.058, 0.729, 12.392], [6.593, 5.99, 12.804], [10.07, 7.414, 10.072], [0.556, 6.672, 5.599], [9.355, 0.337, 9.748], [1.46, 5.768, 11.345], [10.387, 0.167, 5.725], [2.803, 8.039, 6.104], [2.924, 4.26, 7.095], [8.388, 0.846, 10.952], [10.269, 0.291, 7.335], [4.603, 2.153, 20.498], [8.046, 0.395, 21.03], [5.682, 3.904, 22.023], [8.727, 9.921, 16.803], [1.407, 5.65, 23.0], [8.582, 7.204, 17.282], [3.173, 7.431, 19.153], [0.511, 5.455, 19.641], [4.531, 5.733, 18.32], [2.565, 9.608, 15.544], [3.566, 5.199, 13.041], [7.988, 7.384, 21.054], [9.092, 0.401, 22.778], [10.165, 0.199, 19.324], [6.75, 5.079, 15.407], [5.68, 0.403, 22.031], [7.878, 2.151, 23.125], [2.736, 7.402, 22.962], [6.57, 5.656, 21.405], [6.962, 2.044, 19.391], [4.196, 9.149, 14.486], [1.407, 9.147, 23.004], [3.637, 7.415, 21.159], [6.57, 2.152, 21.406], [2.184, 4.042, 17.164], [7.876, 5.645, 23.12], [0.367, 7.728, 19.342], [9.06, 5.762, 19.42], [1.138, 2.151, 17.51], [7.254, 9.101, 19.366], [9.094, 3.902, 22.765], [3.526, 5.496, 16.685], [8.09, 6.059, 14.226], [2.732, 0.399, 22.951], [10.155, 2.143, 22.062], [0.7, 5.186, 17.725], [6.57, 9.153, 21.408], [7.939, 3.988, 21.133], [4.704, 5.684, 20.496], [7.875, 9.147, 23.131], [10.154, 5.649, 22.064], [10.154, 9.147, 22.073], [5.679, 7.403, 22.032], [0.367, 3.896, 23.838], [3.662, 3.874, 21.074], [3.629, 0.455, 21.14], [5.618, 2.371, 17.692], [0.881, 1.755, 19.426], [-0.22, 0.822, 16.404], [5.889, 4.297, 18.302], [9.092, 7.402, 22.774], [8.881, 7.675, 19.091], [2.734, 3.903, 22.95], [2.152, 5.729, 21.123], [3.502, 9.21, 17.321], [2.287, 9.084, 21.145], [7.1, 7.66, 15.047], [2.533, 0.381, 19.371], [5.226, 9.075, 18.311], [4.731, 9.224, 20.331], [0.367, 0.402, 23.847], [8.128, 0.536, 18.75], [5.742, 7.253, 17.914], [1.882, 3.633, 15.187], [0.269, 3.56, 19.932], [1.406, 2.148, 22.998], [0.366, 7.396, 23.845], [9.04, 1.887, 17.579], [1.843, 9.051, 18.773], [3.042, 4.198, 19.097], [2.581, 0.932, 14.924], [2.204, 2.147, 21.144], [6.479, 3.492, 14.717], [8.127, 8.179, 11.697], [3.276, 2.473, 15.091], [3.811, 0.079, 12.217], [6.686, 2.501, 16.123], [8.375, 8.36, 15.988], [9.533, 7.732, 14.754], [5.381, 3.766, 11.693], [6.04, 0.3, 17.791], [4.85, 6.68, 14.681], [8.44, 4.496, 17.323], [1.048, 9.788, 17.075], [0.197, 3.693, 14.462], [3.842, 2.616, 16.788], [3.043, 6.331, 11.744], [10.276, 1.964, 14.701], [7.446, 3.689, 13.248], [0.06, 0.913, 13.194], [7.048, -0.076, 10.858]]}, "run_times": ["melt and quench of 2 cells with the learned potential PET-MAD, 64 runs (163 atoms): 3,071 to 5,896 s each on 4 vCPUs (AMD EPYC, Intel Xeon).", "r²SCAN relaxation, 128 runs (163 atoms): 116 to 960 s each on 16 vCPUs (AMD EPYC, Intel Xeon).", "HSE06 single point, 4 runs (163 atoms): 497 to 855 s each on 16 vCPUs (AMD EPYC, Intel Xeon)."]}